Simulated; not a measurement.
{"title": "The residual resistivity of RuAl (CsCl type) with N between the sites, 2.8 for each 100 of all its sites", "composition, at.%": {"Ru": 48.6, "Al": 48.6, "N": 2.8}, "the perfect crystal": "RuAl (CsCl type), Pm-3m (221)", "series": ["The residual resistivity of RuAl (CsCl type) with N between the sites", "The residual resistivity of RuAl (CsCl type) with defects, about 3 for each 100 of all the crystal's sites", "The residual resistivity of conductors with N between the sites, about 3 for each 100 of all the crystal's sites"], "method": "The Kubo–Greenwood formula, summed by our own script on the levels and velocities of plane-wave PAW DFT in VASP 6.6.1, in r²SCAN, PBEsol and LDA, all on structures that PBEsol relaxed at 520 eV on 2×2×2 k-points. Each method has one self-consistent run on each cell, on 8 other inequivalent k-points, at 400 eV, with a Gaussian smearing of 0.1 eV and the PBE PAW datasets N, Al and Ru. The runs have no spin, and no moments were tried. A periodic cell conducts perfectly by itself, so each one's conductivity, as a mean over directions, was summed with an added scattering rate η of 0.1 to 0.5 eV (a Lorentzian's half width), and fitted to 1/(ρ + aη) + cη. The result is the cells' mean ρ, and the extrapolation is our own. The atoms are at rest, so it leaves out phonons, as well as grain boundaries, surfaces, spin–orbit coupling and localisation beyond the cell.", "structures found by": "Three supercells of different shapes each had 106 Ru and 106 Al sites. In each, 6 N atoms were put at random, but at least 2.45 Å apart, on images of one place. That place is the lowest that the learned potential PET-MAD found for a lone one, by relaxing it from 4 holes and points between neighbours. Each cell was shaken and relaxed on PET-MAD, and PBEsol then relaxed its atoms and its cell. The disorder is frozen in, and wasn't annealed. We didn't calculate whether the crystal would hold so much, or would hold it in this form, so a real film may instead have other defects, clusters or a second phase.", "our tests": "We compared about 680 of our results with about 3 defects for each 100 sites, in PBEsol, with the dilute limit by another method and program, which they needn't match exactly. In hosts with ample carriers, about 530 defects with no spin gave a median of 0.99 times that limit, with four fifths between 0.78 and 1.22 times, and all between 0.3 and 2.5. Another 70 weak scatterers, whose limit is under 5 µΩ·cm, gave 0.8 to 2.3 times, and 34 that were run with spin 0.2 to 1.9. In semimetals and other hosts with few carriers, 46 gave 0.1 to 3.3 times. That leaves out the cases that we call unresolved and ten whose guests lay in another place, and no larger amount was compared. The functionals share these errors, so their spread is no bound on them.", "lab check": "This method narrowly passed its lab check on crystals. r²SCAN (or PBEsol, for three with moments) was off by a factor of 1.32 on average, where our limit for passing is 1.35, against the measured residual resistivities of 21 crystals with 2 to 26% of vacancies or solutes. It gave 0.6 to 1.3 times the measured value, but 3.5 times for one nitride whose perfect crystal is unstable. It put in the right order all ten pairs that differ only in amount, and whose measured values differ by over 20%. None had interstitials or exchanged atoms, and none was of NiAl, TiN, Ru, Mo, Rh or Ir.", "results": {"r²SCAN": {"the residual resistivity, in µΩ·cm": 10.9, "the same from each cell alone, µΩ·cm": [10.9, 10.6, 11.3], "the same from η of 0.2 to 0.6 eV, µΩ·cm": 11.7, "the same for the perfect crystal, which should give zero, µΩ·cm": 0.2, "states at the Fermi level, per eV and atom": 0.77, "the perfect crystal's states there": 0.78}, "PBEsol": {"the residual resistivity, in µΩ·cm": 11.2, "the same from each cell alone, µΩ·cm": [11.0, 10.9, 11.7], "the same from η of 0.2 to 0.6 eV, µΩ·cm": 12.0, "the same for the perfect crystal, which should give zero, µΩ·cm": 0.2, "states at the Fermi level, per eV and atom": 0.81, "the perfect crystal's states there": 0.81}, "LDA": {"the residual resistivity, in µΩ·cm": 11.1, "the same from each cell alone, µΩ·cm": [10.9, 10.8, 11.7], "the same from η of 0.2 to 0.6 eV, µΩ·cm": 12.0, "the same for the perfect crystal, which should give zero, µΩ·cm": 0.2, "states at the Fermi level, per eV and atom": 0.81, "the perfect crystal's states there": 0.81}}, "the methods' range, as % of their mean": 3, "the resistivity over the number of defects for each 100 of all the sites, µΩ·cm": {"r²SCAN": 3.9, "PBEsol": 4.0, "LDA": 3.9}, "the relaxed cells, in PBEsol": {"density, g/cm³": 7.98, "the perfect crystal's density, g/cm³": 8.06, "swelling over the perfect crystal with as many sites, % by volume (unsure by 0.5 points or more)": 1.6, "a guest's mean number of host atoms within 1.25 times its distance from the second nearest": {"Al": 2.0, "Ru": 4.0}, "the largest principal strain of any cell against the perfect crystal, at equal volumes, % (unsure by up to 2 points)": 0.9, "rms move of the atoms from their sites, Å": 0.09, "shortest and typical distance from an atom of the first element to the nearest of the second, Å": {"N–N": [3.0, 5.44], "N–Al": [1.81, 1.83], "N–Ru": [2.05, 2.09], "Al–Al": [2.48, 2.95], "Al–Ru": [2.42, 2.56], "Ru–Ru": [2.9, 2.94]}}, "the first cell": {"vectors, Å": [[0.001, -12.038, 5.951], [2.994, -6.019, -11.901], [14.96, 3.008, 2.974]], "atoms, Å": [["N", 14.95, -1.54, 4.45], ["N", 4.51, -8.98, -1.48], ["N", 8.98, -16.56, -4.47], ["N", 4.46, -6.04, -10.44], ["N", 13.46, 0.0, -1.5], ["N", 4.45, -15.09, -1.44], ["Al", 4.52, -10.55, -7.42], ["Al", 4.42, -16.24, -4.51], ["Al", 4.46, -13.47, -4.48], ["Al", 4.47, -13.27, -1.46], ["Al", 4.49, -10.56, -4.48], ["Al", 4.49, -10.79, -1.48], ["Al", 4.5, -10.55, 1.52], ["Al", 4.46, -10.51, 4.46], ["Al", 4.48, -7.63, -7.41], ["Al", 4.49, -7.52, -4.48], ["Al", 4.55, -7.16, -1.52], ["Al", 4.53, -7.49, 1.5], ["Al", 4.53, -7.53, 4.47], ["Al", 4.46, -4.87, -7.4], ["Al", 4.48, -4.55, -4.47], ["Al", 4.53, -4.47, -1.53], ["Al", 4.56, -4.51, 1.49], ["Al", 7.54, -10.55, -7.41], ["Al", 4.48, -13.5, 1.52], ["Al", 4.5, -1.51, -1.52], ["Al", 4.5, -1.55, 1.47], ["Al", 7.16, -16.51, -4.46], ["Al", 7.48, -13.54, -4.46], ["Al", 7.5, -13.51, -1.48], ["Al", 7.52, -10.54, -4.47], ["Al", 7.51, -10.57, -1.48], ["Al", 7.51, -10.53, 1.51], ["Al", 7.53, -10.53, 4.45], ["Al", 7.5, -7.54, -7.42], ["Al", 7.52, -7.54, -4.46], ["Al", 7.5, -7.49, -1.5], ["Al", 7.49, -7.52, 1.49], ["Al", 7.49, -7.53, 4.46], ["Al", 10.51, -13.55, -4.45], ["Al", 7.45, -4.55, -7.43], ["Al", 7.51, -4.5, -4.5], ["Al", 7.49, -4.49, -1.51], ["Al", 7.5, -4.49, 1.5], ["Al", 10.48, -10.53, -7.43], ["Al", 7.51, -13.54, 1.5], ["Al", 7.5, -1.5, -1.5], ["Al", 7.53, -1.5, 1.47], ["Al", 10.48, -7.52, -7.44], ["Al", 7.82, 1.51, 1.48], ["Al", 10.48, -13.55, -1.48], ["Al", 10.47, -10.54, -4.44], ["Al", 10.47, -10.54, -1.47], ["Al", 10.48, -10.52, 1.49], ["Al", 10.49, -10.49, 4.45], ["Al", 10.46, -7.53, -4.46], ["Al", 10.46, -7.53, -1.49], ["Al", 10.45, -7.51, 1.47], ["Al", 10.48, -7.49, 4.45], ["Al", 13.46, -13.51, -4.44], ["Al", 10.5, -4.51, -7.44], ["Al", 10.45, -4.53, -4.5], ["Al", 10.46, -4.53, -1.5], ["Al", 10.43, -4.55, 1.48], ["Al", 10.45, -4.53, 4.46], ["Al", 10.47, -1.52, -4.48], ["Al", 10.49, -1.56, -1.51], ["Al", 10.46, -1.52, 1.47], ["Al", 13.42, -7.54, -7.43], ["Al", 10.51, 1.54, 1.47], ["Al", 13.49, -13.53, -1.45], ["Al", 13.43, -10.55, -4.44], ["Al", 13.46, -10.54, -1.46], ["Al", 13.47, -10.49, 1.49], ["Al", 13.47, -10.2, 4.47], ["Al", 13.43, -7.54, -4.45], ["Al", 13.45, -7.52, -1.48], ["Al", 13.47, -7.49, 1.49], ["Al", 13.47, -7.46, 4.47], ["Al", 13.46, -7.48, 7.45], ["Al", 13.47, -4.51, -7.44], ["Al", 13.45, -4.52, -4.47], ["Al", 13.46, -4.57, -1.48], ["Al", 13.46, -4.54, 1.49], ["Al", 13.42, -4.52, 4.46], ["Al", 16.42, -10.51, -4.47], ["Al", 13.48, -1.55, -4.47], ["Al", 13.46, -1.84, -1.49], ["Al", 13.41, -1.57, 1.47], ["Al", 13.11, -1.52, 4.45], ["Al", 13.44, 1.53, 1.49], ["Al", 16.39, -4.57, -7.46], ["Al", 16.44, -13.51, -1.48], ["Al", 16.42, -10.52, -1.48], ["Al", 16.42, -10.48, 1.51], ["Al", 1.47, -13.5, 1.52], ["Al", 16.4, -7.54, -4.45], ["Al", 16.44, -7.52, -1.5], ["Al", 1.49, -10.52, -1.48], ["Al", 1.49, -10.49, 1.52], ["Al", 1.49, -10.45, 4.46], ["Al", 16.45, -4.57, -4.47], ["Al", 16.44, -4.55, -1.48], ["Al", 1.52, -7.5, -1.48], ["Al", 1.54, -7.51, 1.49], ["Al", 4.48, -13.51, -7.45], ["Al", 16.44, -1.56, -4.46], ["Al", 1.48, -4.56, -4.47], ["Al", 1.53, -4.53, -1.51], ["Al", 1.83, -4.55, 1.51], ["Al", 1.49, -1.55, -1.51], ["Al", 4.53, -7.87, -10.43], ["Ru", 14.95, -3.01, 5.94], ["Ru", 14.95, 2.99, 2.97], ["Ru", 2.94, -14.99, -5.96], ["Ru", 2.96, -15.02, -2.93], ["Ru", 2.97, -12.03, -5.98], ["Ru", 2.95, -12.02, -3.0], ["Ru", 2.95, -12.01, 0.06], ["Ru", 2.97, -12.02, 3.02], ["Ru", 2.96, -9.09, -8.93], ["Ru", 2.98, -9.06, -5.95], ["Ru", 3.01, -9.03, -2.97], ["Ru", 3.03, -9.01, 0.0], ["Ru", 3.01, -9.0, 2.96], ["Ru", 2.97, -6.09, -8.96], ["Ru", 2.95, -6.08, -5.94], ["Ru", 2.98, -6.01, -3.01], ["Ru", 3.03, -6.01, -0.01], ["Ru", 3.06, -6.04, 3.01], ["Ru", 2.95, -3.01, -5.94], ["Ru", 2.98, -3.01, -3.02], ["Ru", 3.05, -3.03, -0.06], ["Ru", 2.96, -0.03, -0.02], ["Ru", 5.97, -14.98, -5.97], ["Ru", 5.94, -15.01, -2.93], ["Ru", 6.01, -12.03, -5.95], ["Ru", 6.02, -12.03, -3.0], ["Ru", 6.03, -12.03, 0.05], ["Ru", 6.01, -12.03, 3.0], ["Ru", 6.05, -9.06, -8.88], ["Ru", 6.01, -9.05, -5.92], ["Ru", 5.99, -9.03, -2.97], ["Ru", 6.0, -9.02, -0.01], ["Ru", 6.0, -9.04, 2.98], ["Ru", 6.01, -9.04, 5.96], ["Ru", 5.96, -6.09, -8.95], ["Ru", 6.01, -6.07, -5.94], ["Ru", 6.05, -5.98, -3.04], ["Ru", 6.04, -5.97, 0.01], ["Ru", 6.02, -6.01, 2.98], ["Ru", 5.96, -3.0, -5.95], ["Ru", 6.0, -3.0, -3.03], ["Ru", 6.02, -2.98, -0.02], ["Ru", 6.01, -2.98, 2.98], ["Ru", 5.98, 0.01, 0.0], ["Ru", 8.96, -15.06, -2.98], ["Ru", 9.0, -12.07, -5.94], ["Ru", 8.99, -12.07, -2.97], ["Ru", 8.99, -12.04, 0.01], ["Ru", 9.03, -12.04, 2.97], ["Ru", 9.0, -9.04, -5.94], ["Ru", 8.97, -9.04, -2.97], ["Ru", 8.96, -9.03, 0.0], ["Ru", 8.99, -9.01, 2.97], ["Ru", 9.02, -8.99, 5.92], ["Ru", 8.96, -6.01, -8.95], ["Ru", 8.99, -6.03, -5.98], ["Ru", 8.98, -6.01, -2.99], ["Ru", 8.96, -6.01, -0.01], ["Ru", 8.96, -6.02, 2.98], ["Ru", 8.96, -3.01, -5.99], ["Ru", 8.99, -3.02, -2.99], ["Ru", 8.98, -3.01, -0.01], ["Ru", 8.97, -3.01, 2.98], ["Ru", 9.04, -0.02, -0.04], ["Ru", 12.01, -15.02, -2.95], ["Ru", 11.97, -12.04, -5.95], ["Ru", 11.97, -12.04, -2.95], ["Ru", 11.97, -12.04, 0.03], ["Ru", 11.99, -12.04, 2.97], ["Ru", 11.95, -9.04, -5.94], ["Ru", 11.96, -9.03, -2.96], ["Ru", 11.96, -9.02, 0.0], ["Ru", 11.95, -8.98, 2.94], ["Ru", 11.95, -8.97, 5.97], ["Ru", 12.0, -6.04, -8.91], ["Ru", 11.96, -6.02, -5.95], ["Ru", 11.95, -6.03, -2.98], ["Ru", 11.96, -6.03, -0.01], ["Ru", 11.96, -6.01, 2.97], ["Ru", 11.95, -6.0, 5.96], ["Ru", 11.97, -3.02, -5.95], ["Ru", 11.94, -3.06, -3.01], ["Ru", 11.93, -3.07, 0.01], ["Ru", 11.92, -3.06, 2.95], ["Ru", 11.97, 0.0, -0.03], ["Ru", 11.93, 0.0, 2.92], ["Ru", 14.98, -15.03, -2.97], ["Ru", 14.95, -12.02, -2.96], ["Ru", 14.98, -12.03, 0.04], ["Ru", 14.97, -12.04, 2.99], ["Ru", 14.9, -9.06, -5.93], ["Ru", 14.93, -9.03, -2.97], ["Ru", 14.95, -9.01, 0.0], ["Ru", 14.98, -8.97, 2.97], ["Ru", 14.98, -8.98, 6.01], ["Ru", 14.91, -6.02, -5.93], ["Ru", 14.94, -6.04, -2.98], ["Ru", 14.98, -6.03, 0.01], ["Ru", 14.99, -5.98, 2.98], ["Ru", 14.95, -5.96, 5.95], ["Ru", 14.98, -3.03, -5.95], ["Ru", 14.97, -3.07, -3.0], ["Ru", 14.98, -3.05, 0.04], ["Ru", 14.96, -3.01, 2.98], ["Ru", 14.93, -0.02, 0.01], ["Ru", 14.93, -0.05, 2.93]]}, "run_times": ["relaxations with the learned potential PET-MAD, and not DFT, 5 runs (55 to 218 atoms): 22 to 52 s each on 4 vCPUs (AMD EPYC).", "PBEsol relaxation, in VASP, 4 runs (212 to 218 atoms): 862 to 3,216 s each on 32 vCPUs (AMD EPYC).", "r²SCAN single point with optical matrix elements, in VASP, 6 runs (212 to 218 atoms): 1,491 to 3,912 s each on 32 vCPUs (AMD EPYC, Intel Xeon).", "PBEsol single point with optical matrix elements, in VASP, 6 runs (212 to 218 atoms): 1,278 to 2,949 s each on 32 vCPUs (AMD EPYC, Intel Xeon).", "LDA single point with optical matrix elements, in VASP, 6 runs (212 to 218 atoms): 1,109 to 3,260 s each on 32 vCPUs (AMD EPYC)."]}